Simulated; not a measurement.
{"material": "amorphous SiO₂/largely crystalline HfO₂ with an oxide layer of 75% Ba and 25% Pb", "family": "dipole layers between amorphous silica and largely crystalline hafnia", "design": {"dopant": "Pb", "codopant": "Ba", "share": 75}, "added_cations_1e14_per_cm2": {"Ba": 5.44, "Pb": 1.81}, "method": "Learned potentials made this structure. NEP89 quenched the two films, and PET-MAD relaxed them, and then, with every mass set to 25 u, melted the middle of the stack at 5000 K, held it at 3200 K for 4.5 ps, cooled it to 1400 K in 9 ps and then to 100 K, and relaxed it. r²SCAN at 500 eV (PAW, Γ point, dipole correction) then relaxed it for up to 12 steps, towards 0.12 eV/Å. Atoms tagged 0 stayed where the potentials put them, and those tagged 2 moved as one body. The undoped stacks' and crystalline oxides' values were calculated beforehand in the DFT code, with the same PAW files. A threshold shift is the vacuum step of a blank, which is the same stack with a layer of HfO₂, less this stack's.", "check_against_measurements": "This method missed its check: for six elements, differences between mean shifts were 0.32 V off, where 0.25 was allowed and predicting no change gives 0.44. That supports a large change's direction, and not its size. The other quantities are unchecked. No measured shift was compared for Ba. No measured shift was compared for Pb.", "limits": "There is no silicon channel, gate metal or fixed charge, and the layer was put at the interface by hand. The potentials have no explicit long-range electrostatics. PET-MAD's energies favour large dipoles more than r²SCAN's do, so it probably exaggerates differences between layers. The slab's free faces can set its gap. The melt's height is fixed by an assumed volume for each oxide, which the added thickness mostly repeats.", "note": "This is one small glass. Its step scatters from glass to glass by 0.6 to 1.2 V, depending on the layer, so only the mean of many is a prediction. A state's shares are as the DFT code divides it among the atoms, and another division would give other shares.", "zero_of_the_shifts": "The blank only adds HfO₂ to HfO₂, which should shift nothing, yet its vacuum step lies 0.26 ± 0.05 V from that of the stack with no layer, for an unknown cause. So the zero of these shifts is unsure by about that much, and those from the blank were mostly more negative than the measured ones.", "threshold_shift_of_all_cells_V": {"mean": -1.368, "standard_error": 0.085, "cells": 128, "mean_from_the_stack_with_no_layer": -1.103}, "r2SCAN": {"vacuum_step_hafnia_less_silica_eV": -0.99, "slab_gap_eV": 3.584, "highest_filled_state_shares": {"O": 0.89, "Si": 0.0, "Hf": 0.0, "Ba": 0.1, "Pb": 0.0}, "lowest_empty_state_shares": {"O": 0.42, "Si": 0.0, "Hf": 0.52, "Ba": 0.02, "Pb": 0.03}, "threshold_shift_V": 0.074, "largest_force_left_eV_per_angstrom": 0.048, "dopants": {"Ba": {"effective_coordination_number": 5.45, "oxygen_bond_angstrom": 2.709, "share_of_its_oxygens_on_Si": 0.52, "share_of_its_oxygens_on_Hf": 0.44}, "Pb": {"effective_coordination_number": 3.32, "oxygen_bond_angstrom": 2.323, "share_of_its_oxygens_on_Si": 0.38, "share_of_its_oxygens_on_Hf": 0.62}}, "Si_O_Si_bridges": 44, "oxygens_on_one_Si": 8, "O_O_bonds": 0}, "structure_from_the_learned_potentials": {"cell_angstrom": [10.5, 10.5, 30.0], "elements": "O O O O O O O O O O Si O O Si O Si O Si Si Si O O Si O Si Si O O O O O O O O O Si Si Si Si O O O O Si Si Si Si O O O O O O Si O Si Si Si O Si Si O O O Si O O O O O O O O O Hf O O Hf O O O O Hf Hf O Hf Hf O O O O O O O Hf Hf Hf O O O Hf O O O O Hf O O O O O Hf Hf O O O O Hf O O O Hf Hf O O Hf Hf O O O Hf O Hf O O Hf Hf O Hf O Hf O O O Ba Ba Ba Ba Ba O Pb Pb O Ba O O O O O O", "tags": "1111110101100110011011001100011111101000000011001010110101000101010000002122121222221111211211111221122111122212122222112121221122222111112122111111111111111111", "positions_angstrom": [[10.361, 3.951, 13.431], [6.088, 0.15, 15.119], [9.891, 10.321, 11.025], [1.578, 0.46, 9.8], [1.714, 4.948, 11.682], [4.724, 8.379, 15.494], [4.453, 9.65, 6.882], [1.283, 10.383, 12.976], [8.537, 1.467, 6.433], [8.829, 6.913, 10.906], [3.22, 5.503, 12.019], [7.376, 3.233, 5.12], [0.946, 4.693, 7.122], [3.898, 2.579, 12.466], [5.802, 0.023, 10.674], [6.876, 3.673, 9.043], [5.668, 2.308, 6.645], [6.013, 9.195, 11.585], [1.853, 1.986, 10.306], [7.638, 4.477, 6.161], [7.464, 4.733, 10.103], [6.961, 2.132, 9.616], [7.037, 1.801, 5.905], [3.736, 7.984, 8.941], [2.11, 0.745, 14.096], [0.077, 10.341, 9.587], [4.227, 7.091, 6.534], [0.634, 2.072, 6.713], [2.06, 8.692, 7.015], [9.914, 8.494, 12.818], [4.106, 4.195, 12.506], [3.931, 5.927, 10.578], [7.578, 9.02, 11.913], [0.783, 2.428, 11.444], [9.786, 4.43, 10.937], [10.15, 5.696, 7.146], [8.516, 7.75, 12.286], [1.544, 3.213, 7.451], [5.978, 0.838, 9.292], [6.539, 0.26, 5.528], [0.088, 8.867, 8.847], [5.784, 6.479, 8.51], [7.687, 3.846, 7.659], [4.573, 2.698, 7.771], [4.93, 9.643, 14.547], [4.766, 6.999, 9.712], [0.469, 8.68, 7.265], [9.09, 5.178, 6.02], [5.622, 7.866, 10.762], [5.279, 3.87, 8.686], [5.225, 9.212, 12.984], [10.352, 9.984, 6.49], [3.322, 2.158, 10.984], [10.203, 10.128, 12.615], [9.738, 0.863, 8.62], [0.468, 3.947, 11.968], [5.798, 6.813, 6.903], [8.931, 5.514, 10.127], [4.536, 1.378, 8.727], [9.944, 0.983, 7.02], [3.575, 8.362, 7.352], [8.014, 6.801, 13.457], [6.461, 5.6, 6.074], [2.692, 2.168, 13.528], [6.073, 9.755, 6.745], [5.289, 1.992, 12.993], [9.519, 5.755, 8.639], [6.605, 8.215, 6.593], [3.15, 3.108, 7.11], [6.627, 10.364, 8.16], [1.504, 2.949, 9.039], [10.481, 7.232, 6.748], [4.702, 1.347, 23.063], [9.489, 4.607, 16.512], [1.2, 8.068, 24.452], [1.198, 9.322, 22.869], [10.039, 0.052, 21.165], [6.449, 5.484, 23.352], [4.55, 5.159, 19.212], [1.202, 6.596, 23.064], [6.448, 4.109, 24.822], [8.196, 9.324, 22.869], [9.95, 5.485, 23.352], [4.702, 2.816, 24.454], [9.772, 1.694, 17.389], [1.142, 3.963, 20.662], [10.134, 1.209, 19.262], [4.795, 7.67, 19.419], [8.2, 6.599, 23.062], [7.512, 7.806, 19.578], [6.401, 10.213, 21.12], [1.203, 4.071, 22.872], [8.227, 0.216, 19.232], [6.408, 5.289, 21.129], [3.014, 6.521, 19.732], [1.216, 9.048, 20.672], [6.312, 1.282, 19.286], [2.952, 1.669, 24.88], [2.95, 4.11, 24.83], [2.976, 10.498, 21.202], [8.232, 4.056, 20.798], [9.945, 1.67, 24.879], [2.952, 6.92, 24.88], [4.557, 2.474, 19.197], [1.256, 0.897, 15.447], [6.331, 6.257, 19.08], [10.489, 8.18, 16.283], [6.449, 9.36, 24.828], [8.2, 1.352, 23.054], [4.7, 6.599, 23.061], [9.996, 8.089, 20.586], [9.948, 0.234, 23.353], [4.69, 3.85, 20.737], [6.449, 6.918, 24.879], [9.95, 6.92, 24.878], [4.706, 9.323, 22.867], [4.697, 4.072, 22.871], [2.95, 0.234, 23.352], [1.314, 10.497, 19.144], [6.539, 5.77, 17.128], [1.199, 1.347, 23.069], [4.592, 9.198, 20.727], [4.702, 8.068, 24.452], [9.748, 2.768, 20.446], [2.95, 9.361, 24.821], [8.2, 2.818, 24.448], [7.658, 4.062, 16.937], [7.935, 4.829, 19.002], [8.2, 4.076, 22.866], [6.454, 1.667, 24.877], [8.199, 8.069, 24.453], [9.948, 4.112, 24.824], [6.452, 0.232, 23.352], [2.979, 5.209, 21.287], [2.9, 2.741, 21.106], [2.936, 1.365, 19.675], [8.345, 9.253, 20.701], [2.938, 7.956, 21.198], [1.2, 2.82, 24.456], [1.762, 7.908, 18.974], [2.951, 5.482, 23.357], [9.945, 9.361, 24.824], [9.944, 5.155, 21.237], [1.356, 2.521, 19.079], [5.588, 6.258, 14.464], [0.101, 6.4, 14.456], [9.95, 6.694, 18.347], [8.854, 10.188, 15.889], [2.276, 9.15, 16.746], [3.462, 10.414, 14.519], [0.759, 3.034, 16.479], [5.194, 2.172, 15.384], [6.917, 2.29, 17.715], [7.941, 2.635, 12.792], [6.605, 2.677, 20.702], [6.964, 3.571, 15.118], [1.482, 5.235, 19.208], [4.587, 0.003, 19.146], [3.241, 6.526, 13.214], [9.237, 0.531, 13.497]]}, "structure_after_r2SCAN": {"cell_angstrom": [10.5, 10.5, 30.0], "elements": "O O O O O O O O O O Si O O Si O Si O Si Si Si O O Si O Si Si O O O O O O O O O Si Si Si Si O O O O Si Si Si Si O O O O O O Si O Si Si Si O Si Si O O O Si O O O O O O O O O Hf O O Hf O O O O Hf Hf O Hf Hf O O O O O O O Hf Hf Hf O O O Hf O O O O Hf O O O O O Hf Hf O O O O Hf O O O Hf Hf O O Hf Hf O O O Hf O Hf O O Hf Hf O Hf O Hf O O O Ba Ba Ba Ba Ba O Pb Pb O Ba O O O O O O", "tags": "1111110101100110011011001100011111101000000011001010110101000101010000002122121222221111211211111221122111122212122222112121221122222111112122111111111111111111", "positions_angstrom": [[10.38, 3.841, 13.385], [6.193, 0.082, 15.004], [9.935, 10.35, 11.015], [1.612, 0.437, 9.73], [1.711, 4.874, 11.631], [4.814, 8.298, 15.404], [4.453, 9.65, 6.882], [1.399, 10.322, 12.874], [8.537, 1.467, 6.433], [8.878, 6.866, 10.9], [3.197, 5.468, 11.989], [7.376, 3.233, 5.12], [0.946, 4.693, 7.122], [3.942, 2.562, 12.4], [5.82, -0.003, 10.656], [6.876, 3.673, 9.043], [5.668, 2.308, 6.645], [6.085, 9.15, 11.522], [1.873, 1.954, 10.269], [7.638, 4.477, 6.161], [7.464, 4.73, 10.101], [6.962, 2.131, 9.613], [7.037, 1.801, 5.905], [3.736, 7.984, 8.941], [2.23, 0.676, 13.996], [0.096, 10.342, 9.569], [4.227, 7.091, 6.534], [0.634, 2.072, 6.713], [2.06, 8.692, 7.015], [10.013, 8.451, 12.72], [4.122, 4.181, 12.458], [3.905, 5.927, 10.561], [7.664, 9.02, 11.803], [0.788, 2.348, 11.406], [9.79, 4.354, 10.895], [10.15, 5.696, 7.146], [8.582, 7.753, 12.241], [1.544, 3.213, 7.451], [5.978, 0.838, 9.292], [6.539, 0.26, 5.528], [0.088, 8.867, 8.847], [5.784, 6.479, 8.51], [7.687, 3.846, 7.659], [4.573, 2.698, 7.771], [5.037, 9.564, 14.469], [4.759, 6.988, 9.702], [0.469, 8.68, 7.265], [9.09, 5.178, 6.02], [5.673, 7.819, 10.724], [5.279, 3.87, 8.686], [5.322, 9.11, 12.923], [10.352, 9.984, 6.49], [3.34, 2.154, 10.928], [10.306, 10.08, 12.582], [9.738, 0.863, 8.62], [0.473, 3.865, 11.92], [5.798, 6.813, 6.903], [8.946, 5.474, 10.121], [4.536, 1.378, 8.727], [9.944, 0.983, 7.02], [3.575, 8.362, 7.352], [8.059, 6.859, 13.44], [6.461, 5.6, 6.074], [2.751, 2.13, 13.462], [6.073, 9.755, 6.745], [5.337, 1.962, 12.878], [9.519, 5.755, 8.639], [6.605, 8.215, 6.593], [3.15, 3.108, 7.11], [6.627, 10.364, 8.16], [1.504, 2.949, 9.039], [10.481, 7.232, 6.748], [4.914, 1.18, 22.742], [9.643, 4.547, 16.24], [1.412, 7.901, 24.131], [1.409, 9.155, 22.548], [10.233, -0.089, 20.842], [6.66, 5.316, 23.031], [4.771, 4.992, 18.899], [1.414, 6.429, 22.744], [6.66, 3.942, 24.501], [8.408, 9.157, 22.548], [10.161, 5.318, 23.031], [4.913, 2.649, 24.133], [9.886, 1.684, 17.133], [1.357, 3.804, 20.344], [10.336, 1.078, 18.95], [5.02, 7.506, 19.146], [8.411, 6.432, 22.741], [7.741, 7.649, 19.272], [6.608, 10.06, 20.798], [1.414, 3.903, 22.551], [8.435, 0.045, 18.884], [6.621, 5.126, 20.823], [3.235, 6.363, 19.434], [1.423, 8.895, 20.36], [6.509, 1.111, 18.975], [3.163, 1.502, 24.559], [3.161, 3.942, 24.51], [3.173, 10.342, 20.882], [8.443, 3.889, 20.492], [10.156, 1.503, 24.558], [3.163, 6.753, 24.559], [4.77, 2.31, 18.898], [1.394, 0.798, 15.353], [6.542, 6.106, 18.785], [10.544, 8.074, 16.119], [6.661, 9.193, 24.507], [8.412, 1.185, 22.733], [4.911, 6.431, 22.74], [10.202, 7.947, 20.32], [10.159, 0.067, 23.032], [4.912, 3.684, 20.419], [6.66, 6.75, 24.558], [10.161, 6.753, 24.557], [4.917, 9.156, 22.546], [4.908, 3.904, 22.55], [3.161, 0.067, 23.031], [1.501, 10.34, 18.825], [6.728, 5.641, 16.833], [1.41, 1.18, 22.748], [4.79, 9.045, 20.413], [4.913, 7.901, 24.131], [9.955, 2.612, 20.154], [3.162, 9.194, 24.5], [8.411, 2.651, 24.127], [7.85, 3.929, 16.655], [8.118, 4.654, 18.694], [8.411, 3.909, 22.545], [6.666, 1.5, 24.556], [8.41, 7.901, 24.132], [10.16, 3.944, 24.503], [6.664, 0.064, 23.031], [3.192, 5.046, 20.97], [3.118, 2.579, 20.791], [3.14, 1.211, 19.36], [8.554, 9.108, 20.385], [3.145, 7.797, 20.897], [1.411, 2.652, 24.136], [1.959, 7.739, 18.693], [3.162, 5.314, 23.036], [10.156, 9.194, 24.504], [10.154, 5.002, 20.906], [1.556, 2.362, 18.785], [5.673, 6.167, 14.314], [0.202, 6.317, 14.3], [10.141, 6.507, 18.136], [8.847, 10.042, 15.846], [2.344, 9.004, 16.504], [3.591, 10.362, 14.392], [0.908, 2.972, 16.182], [5.316, 2.113, 15.286], [7.074, 2.116, 17.391], [8.01, 2.42, 12.627], [6.828, 2.507, 20.382], [7.075, 3.464, 14.866], [1.721, 5.058, 18.887], [4.784, -0.165, 18.831], [3.162, 6.475, 13.2], [9.358, 0.444, 13.514]]}, "run_times": ["melt and quench of 2 cells with the learned potential PET-MAD, 64 runs (160 atoms): 2,989 to 5,808 s each on 4 vCPUs (AMD EPYC, Intel Xeon).", "r²SCAN relaxation, 128 runs (160 atoms): 133 to 1,210 s each on 16 vCPUs (AMD EPYC, Intel Xeon).", "HSE06 single point, 4 runs (160 atoms): 426 to 1,100 s each on 16 vCPUs (AMD EPYC, Intel Xeon)."]}